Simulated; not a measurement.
{"formula": "Mg2SnNb2O8", "space_group": "C2/c", "property": "Bader charges", "method": {"name": "r²SCAN, with Bader's analysis of the density", "program": "our DFT code", "known_error": "In our tests on over 100 crystals, our DFT code's and VASP's mean charges of an element differed by 0.01 e in the median, and by about 0.3 e at most, in perchlorates, where our DFT code's match a calculation with all the electrons."}, "notes": ["Sites are numbered by element in the order of the structure's list, and are given only where an element's atoms differ by 0.05 e or more.", "A Bader charge is not an oxidation state: in a salt it's usually smaller, and in an alloy it also counts how the atoms share the space.", "Our own script averages the atoms' charges, and gives any maximum of the density on a bond between two like atoms of a non-metal or metalloid to those atoms.", "The values leave out spin–orbit coupling.", "The remaining notes are on the crystal's structure and ground state.", "The gap in r²SCAN is typically 20 to 30% too narrow, by our tests."], "values": {"mean_charges_e": {"Mg": 1.76, "Sn": 1.59, "Nb": 2.81, "O": -1.34}, "charges_of_unlike_sites_e": {"O1": -1.17, "O2": -1.24, "O3": -1.48, "O4": -1.47}, "mean_basin_volumes_Å3": {"Mg": 4.7, "Sn": 18.5, "Nb": 9.5, "O": 14.4}}, "structure": {"cell": {"a": 20.671, "b": 5.995, "c": 5.234, "beta": 91.21}, "sites": [["Mg", "8f", 0.2314, 0.1387, 0.2453], ["Sn", "4e", 0, 0.1991, 0.25], ["Nb", "8f", 0.1269, 0.3254, 0.7281], ["O", "8f", 0.0695, 0.1159, 0.6117], ["O", "8f", 0.0834, 0.4186, 0.032], ["O", "8f", 0.1926, 0.3889, 0.4504], ["O", "8f", 0.1957, 0.1456, 0.8825]], "relaxed_in": "r²SCAN", "starting_structure": "a calculated one from the Materials Project"}, "ground_state": {"method": "r²SCAN", "program": "our DFT code", "energy_above_hull_meV_per_atom": 93, "magnetic_order": "none"}, "run_times": {"this_property": ["Our DFT code, r²SCAN single point with Bader charges (26 atoms, 120 k-points): 11 s on 16 vCPUs (AMD EPYC)."]}}